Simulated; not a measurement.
{"material": "amorphous Si₇₆Al₈B₈Mg₈ oxide", "family": "silicate glasses and oxynitrides", "design": {"base": "Si", "second": "Al", "second_percent": 8, "third": "B", "third_percent": 8, "fourth": "Mg", "fourth_percent": 8, "nitrogen": 0}, "nominal_atomic_percent": {"Al": 2.82, "B": 2.82, "Mg": 2.82, "O": 64.79, "Si": 26.76}, "method": "The learned potential PET-MAD-S 1.6 cooled 6 melts of about 100 atoms (starting temperature 4300 to 4500 K) at 120 K/ps, with its pressure corrected to DFT's, to 45% of their starting temperature, and then to 300 K in a few ps. r²SCAN+rVV10 then relaxed each glass's atoms and volume at 0 K. Springs kept the hot anions from pairing. So fast a quench leaves more disorder than a real glass has, and the composition may really crystallise or unmix. VASP then calculated the cells in r²SCAN+rVV10 at one k-point, without spin. A cell counts as relaxed if no force is over 0.15 eV/Å. A learned potential proposes how the ions follow a strain or a field, and directions in which it slides are pinned. That can leave one cell's modulus a fifth too high. The moduli are Voigt's averages, an upper bound. Neighbours are counted within 1.32 times the cation's usual distance to its three nearest anions, and their means are over the cations. The mean bond length averages each kind of bond's median. The formation energy is from the elements' crystals and molecules, whose runs had their own cutoff and k-meshes, with no correction. The electrons' responses are plain r²SCAN's. The spectrum is of independent electrons on a finer mesh, with the empty bands raised by HSE06's shift. Tauc's line is fitted where α is 30,000 to 200,000 per cm, and no gap is given where it ends well below the cells' lowest transitions. The index is at 633 nm, from ε∞ in a finite field, with that spectrum's dispersion.", "check_against_measurements": {"summary": "Against measurements on dense films and bulk glasses of oxides and oxynitrides, this method's mean error, and its root-mean-square error in a change, were: density 1% low and 5% (45 cases); Young's modulus 18% low and 21% (29 cases); index 1% high and 3% (34 cases); dielectric constant κ 3% low and 37% (76 cases); Tauc gap 13% low and 23% (31 cases, and 1 with no value). Over amorphous materials of all sorts, they were 1% high and 2% for 50 bond lengths, and 1% high and 13% for 53 coordination numbers. No formation energy or thermal conductivity was compared.", "properties": {"density": {"bar": "met", "least_change_taken_as_resolved": "12%"}, "Young's modulus": {"bar": "missed, with an error in a change of 21% (23% among films), against a bar of 11% and 64% for predicting no change", "least_change_taken_as_resolved": "26%"}, "refractive index": {"bar": "missed, with an error in a change of 4.1% among films, against a bar of 3.5% and 19% for predicting no change", "least_change_taken_as_resolved": "7%"}, "dielectric constant κ": {"bar": "missed, with an error in a change of 37% (45% among films), against a bar of 15% and 90% for predicting no change", "least_change_taken_as_resolved": "45%"}, "Tauc gap": {"bar": "missed, with an error in a change of 23%, against a bar of 9% and 39% for predicting no change", "least_change_taken_as_resolved": "26%"}, "mean bond length": {"bar": "missed, with an error in a change of 2.7% among films, against a bar of 2% and 22% for predicting no change", "least_change_taken_as_resolved": "4%"}, "mean coordination number": {"bar": "missed, with an error in a change of 13% (15% among films), against a bar of 10% and 69% for predicting no change", "least_change_taken_as_resolved": "17%"}}}, "density_g_per_cm3": {"mean": 2.264, "standard_error": 0.034, "cells": 6}, "youngs_modulus_gpa": {"mean": 70.516, "standard_error": 1.872, "cells": 6}, "refractive_index": {"mean": 1.476, "standard_error": 0.007, "cells": 4}, "static_dielectric_constant": {"mean": 4.134, "standard_error": 0.088, "cells": 4}, "tauc_gap_ev": {"mean": 7.099, "standard_error": 0.07, "cells": 4}, "mean_coordination": {"mean": 3.976, "standard_error": 0.015, "cells": 6}, "mean_bond_length_angstrom": {"mean": 1.654, "standard_error": 0.004, "cells": 6}, "formation_energy_ev_per_atom": {"mean": -2.935, "standard_error": 0.006, "cells": 6}, "reuss_lower_bound_on_youngs_modulus_gpa": 62.701, "neighbours": {"Al": {"O": {"number": 4.059, "median_distance_angstrom": 1.747}}, "B": {"O": {"number": 3.059, "median_distance_angstrom": 1.365}}, "Mg": {"O": {"number": 4.529, "median_distance_angstrom": 2.036}}, "O": {"Al": {"number": 0.177, "median_distance_angstrom": 1.747}, "B": {"number": 0.133, "median_distance_angstrom": 1.365}, "Mg": {"number": 0.197, "median_distance_angstrom": 2.036}, "Si": {"number": 1.654, "median_distance_angstrom": 1.622}}, "Si": {"O": {"number": 4.006, "median_distance_angstrom": 1.622}}}, "spectrum": {"note": "Near and below the gap it includes the defect states that so fast a quench leaves.", "photon_energy_ev": [6.1, 6.6, 7.1, 7.6, 8.1, 8.6, 9.1, 9.6, 10.1], "epsilon_2": [0.006, 0.017, 0.035, 0.071, 0.154, 0.299, 0.503, 0.723, 0.992]}, "notes_on_the_results": {"remarks": ["HSE06's highest filled and lowest empty levels at Γ, which may be a defect's, lie 5.51, 5.83, 5.87, 5.69 eV apart in the cells. It puts the six levels on each side of the gap 1.12 eV further apart, on average, than r²SCAN does.", "Tauc's line is fitted to the cells' mean r²SCAN spectrum of independent electrons, raised by that much, where α is 30,000 to 200,000 cm⁻¹. α first reaches 10,000 cm⁻¹ at 7.30 eV and 100,000 cm⁻¹ at 8.90 eV.", "The cells' own indices are 1.466, 1.464, 1.492, 1.481, and those cells' mean density is 2.230 g/cm³."]}, "run_times": ["melt and quench on the learned potential PET-MAD-S 1.6 (with VASP's single points, to correct its pressure), 6 runs (97 to 102 atoms): 6,809 to 7,817 s each on 4 vCPUs (AMD EPYC).", "r²SCAN+rVV10 relaxation in VASP, 6 runs (97 to 102 atoms): 204 to 905 s each on 16 vCPUs (AMD EPYC, Intel Xeon).", "r²SCAN response to a field in VASP, 4 runs (100 to 102 atoms): 912 to 1,320 s each on 16 vCPUs (AMD EPYC).", "r²SCAN response to a field in VASP (again, by damped steps, as the Born charges had missed their sum rule), 4 runs (100 to 102 atoms): 1,031 to 2,657 s each on 16 vCPUs (AMD EPYC, Intel Xeon).", "r²SCAN+rVV10 force constants in VASP, 4 runs (100 to 102 atoms): 460 to 884 s each on 16 vCPUs (AMD EPYC, Intel Xeon).", "r²SCAN+rVV10 elastic constants in VASP, 6 runs (97 to 102 atoms): 923 to 1,634 s each on 16 vCPUs (AMD EPYC, Intel Xeon).", "HSE06 levels in VASP, 4 runs (100 to 102 atoms): 162 to 381 s each on 16 vCPUs (AMD EPYC, Intel Xeon).", "r²SCAN optical spectrum in VASP, 4 runs (100 to 102 atoms): 551 to 823 s each on 16 vCPUs (AMD EPYC)."]}